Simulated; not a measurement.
{"formula": "Cr2(SO4)3", "space_group": "R-3", "property": "electronic permittivity and Born charges", "method": {"name": "HSE06 perturbation theory, with the ions held, on the structure from r²SCAN+U (U = 1 eV on Cr), in its magnetic order", "program": "dft", "known_error": "In our tests of HSE06 on 15 magnetic insulators, beside four in which it gave no value or didn't finish, the electronic permittivity was typically 6% from the measured one, and no crystal's mean error was much over 10%, except in two compounds of Eu, whose values were 20 and 51% too high."}, "notes": ["The indices and the reflectance, at normal incidence, hold well below the gap and above the vibrations, and the polarisability is by Clausius and Mossotti's relation. A single permittivity is a mean over directions, and the single index and the reflectance follow from the mean electronic permittivity. The principal indices are listed lowest first, and the birefringence is their spread.", "Tensors have x along a and y in the plane of a and b, and a Born tensor is that of the atom at its site's listed position, with a row for each direction of the field. An element's sites are numbered in the structure's order.", "The structure's stability wasn't tested in HSE06.", "The remaining notes are on the crystal's structure and ground state.", "In our tests on oxides, the gap in r²SCAN with a U missed measured ones by 0.5 eV on average, and was about as often too wide as too narrow.", "r²SCAN+U can choose the wrong magnetic order, or give one to a crystal that really has none."], "values": {"electronic_permittivity": 2.92, "refractive_index": 1.71, "principal_refractive_indices": [1.709, 1.71, 1.71], "birefringence": 0.001, "reflectance_below_the_gap": 0.069, "electronic_polarisability_Å3_per_formula_unit": 19.7, "electronic_permittivity_tensor": [[2.92, 0, 0], [0, 2.92, 0], [0, 0, 2.92]], "born_charges_e": [{"site": "Cr1", "mean": 3.82, "tensor": [[3.76, -0.29, 0], [0.29, 3.76, 0], [0, 0, 3.95]]}, {"site": "Cr2", "mean": 3.77, "tensor": [[3.78, -0.39, 0], [0.39, 3.78, 0], [0, 0, 3.74]]}, {"site": "S", "mean": 4.41, "tensor": [[4.32, 0.47, 0.4], [-0.93, 4.51, -0.03], [0.43, 0.92, 4.38]]}, {"site": "O1", "mean": -1.74, "tensor": [[-1.11, 0.42, -0.67], [0.53, -1.77, 1.16], [-0.58, 0.84, -2.35]]}, {"site": "O2", "mean": -1.75, "tensor": [[-1.95, 0.98, -0.42], [1.14, -2.02, 0.64], [-0.72, 0.89, -1.29]]}, {"site": "O3", "mean": -1.68, "tensor": [[-1.41, 0.42, 0.6], [0.72, -1.65, -0.98], [0.72, -0.87, -1.98]]}, {"site": "O4", "mean": -1.76, "tensor": [[-1.38, 0.64, 0.36], [1.02, -2.57, -0.82], [0.7, -1.0, -1.33]]}]}, "structure": {"cell": {"a": 8.139, "c": 22.098}, "sites": [["Cr", "6c", 0, 0, 0.1439], ["Cr", "6c", 0, 0, 0.3484], ["S", "18f", 0.0023, 0.2907, 0.7493], ["O", "18f", 0.0086, 0.8022, 0.1926], ["O", "18f", 0.0373, 0.2071, 0.0889], ["O", "18f", 0.0865, 0.2268, 0.7018], ["O", "18f", 0.0869, 0.2293, 0.4]], "relaxed_in": "r²SCAN+U (U = 1 eV on Cr)", "starting_structure": "a measured one from the Crystallography Open Database"}, "ground_state": {"method": "r²SCAN+U", "program": "dft", "energy_above_hull_meV_per_atom": 0, "magnetic_order": "antiferromagnetic"}, "run_times": {"this_property": ["HSE06 single point (34 atoms, 9 k-points, spin-polarised): 48 s on 16 vCPUs (AMD EPYC).", "HSE06 DFPT permittivity and Born charges with their ground state (34 atoms, 9 k-points, spin-polarised): 25 min on 32 vCPUs (Intel Xeon).", "Together these used 14 vCPU-hours."]}}